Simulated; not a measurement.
{"formula": "V(CO3)2", "space_group": "C2/c", "property": "effective masses", "method": {"name": "r²SCAN+U without spin–orbit coupling or phonons, as the bare bands' conductivity masses, averaged over each edge's carriers at 300 K", "program": "The DFT code and BoltzTraP2 26.3.1"}, "notes": ["A carrier's mass is the harmonic mean over directions.", "The distance to the next band is the least at one k-point, among the states within 0.1 eV of the edge.", "A density-of-states mass is that of one band with both spins which would hold as many carriers.", "The moments are held in their order, which a real crystal may have lost at 300 K. Another order, even of nearly the same energy, can halve or double a heavy mass.", "These masses can depend strongly on the U, and with the same U two codes differed by a quarter in one of our tests. Real carriers in such a crystal may hop as small polarons, which are left out.", "Coordinates of k are in the reciprocal axes of the conventional cell.", "The remaining notes are on the crystal's structure and ground state.", "r²SCAN+U can choose the wrong magnetic order, or give one to a crystal that really has none.", "A U can give moments to a compound with one d electron that really has none, as it does the metal SrVO₃, and VO₂, whose ions really pair."], "caution": "Some of these results are doubtful; see the notes after them.", "structure": {"cell": {"a": 8.072, "b": 8.996, "c": 6.406, "beta": 106.87}, "sites": [["V", "4e", 0, 0.1736, 0.25], ["C", "8f", 0.2072, 0.1019, 0.7], ["O", "8f", 0.0865, 0.1709, 0.5496], ["O", "8f", 0.1521, 0.3343, 0.2096], ["O", "8f", 0.1811, 0.0288, 0.2562]], "relaxed_in": "r²SCAN+U (U = 1 eV on V)", "starting_structure": "a calculated one from the Alexandria database"}, "values": {"electron_mass_mₑ": 3.8, "electron_masses_by_direction_mₑ": {"at 22° from [101]": 2.3, "along b": 3.6, "at 8° from [10−1]": 11}, "electron_density_of_states_mass_mₑ": 3.0, "effective_density_of_conduction_states_at_300_K_per_cm3": 1.3e+20, "conduction_bottom_at": "zone-boundary point k = (0, 1, 0)", "distance_to_the_next_conduction_band_of_its_spin_eV": 0.16, "distance_to_the_conduction_bottom_of_the_other_spin_eV": 0.71, "hole_mass_mₑ": 2.9, "hole_masses_by_direction_mₑ": {"along b": 1.8, "along a": 2.4, "normal to the ab plane": 28}, "hole_density_of_states_mass_mₑ": 2.8, "effective_density_of_valence_states_at_300_K_per_cm3": 1.2e+20, "valence_top_at": "Γ", "distance_to_the_next_valence_band_of_its_spin_eV": 0.0, "distance_to_the_valence_top_of_the_other_spin_eV": 0.76}, "ground_state": {"method": "r²SCAN+U", "program": "dft", "energy_above_hull_meV_per_atom": 77, "magnetic_order": "ferromagnetic", "kind_of_order_is_decided_in_this_method": false}, "notes_on_the_results": {"notes": ["The gap of these bands, 0.89 eV, is well under HSE06's, 2.42, but HSE06 can overstate the gaps of such compounds, so either may be the nearer.", "The remaining notes are on the crystal's structure and ground state.", "Another structure of this formula, one from the Materials Project in space group P2_1/c, lies 23 meV per atom below the crystal.", "The magnetic order is undecided, since the lowest states are too close to rank with confidence.", "The gap depends on the order: in r²SCAN+U and on the same k-points, another state, with opposed spins and no net moment, has a gap that is 0.23 eV wider."], "on_the_method": {"known_error": "We have no test on magnets or on bands as narrow as its electrons', whose masses depend strongly on the functional and the U, and whose real carriers often hop as small polarons."}}, "run_times": {"this_property": ["r²SCAN+U single point with band energies, 6 runs (18 atoms, 6×6×6 k-mesh, spin-polarised): from 14 s (bands at 1 k-point) to 32 s (bands at 320 k-points) on 16 vCPUs (AMD EPYC), summing to 2.5 min.", "BoltzTraP2, band interpolation and Boltzmann transport (18 atoms, 6 bands, 495 irreducible k-points): 12 s on 4 vCPUs (AMD EPYC).", "Together these used 42 vCPU-minutes."]}}